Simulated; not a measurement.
{"formula": "InAlP2", "space_group": "I-42d", "property": "the band gap in the modified Becke–Johnson potential, a semilocal stand-in for a hybrid", "method": {"name": "the mBJ potential, starting from the crystal as relaxed in r²SCAN", "program": "VASP 6.6.1", "run_in": "mBJ", "in_general": "Tran and Blaha's potential (2009) is made for gaps. It is self-consistent on the ground state's structure and magnetic order, without spin–orbit coupling. In our tests against measured gaps, it erred by 0.2 eV without bias for 29 common s–p semiconductors, where r²SCAN was 0.55 too low. mBJ averaged 0.7 too low for wide-gap insulators, 0.4 for empty d shells and 1.3 for copper(I). Open d shells can be far off. VASP gives the potential and its levels, and our own scripts find the band edges.", "caveats": ["The authors of mBJ fitted its two parameters to the measured band gaps of 23 solids, and this crystal may have been among them.", "The real crystal is zinc blende with In and Al at random. This is an ordered model of it, of the chalcopyrite type."]}, "values": {"band_gap_in_mBJ_in_eV": 2.43, "excess_of_the_least_direct_gap_over_the_band_gap_in_mBJ_in_eV": 0}, "structure": {"cell": {"a": 5.691, "c": 11.327}, "sites": [["In", "4a", 0, 0, 0], ["Al", "4b", 0, 0, 0.5], ["P", "8d", 0.2773, 0.25, 0.125]], "relaxed_in": "r²SCAN", "starting_structure": "a calculated one from the Alexandria database"}, "notes_on_the_results": {"notes": ["Band gap in mBJ, by VASP, on the structure that r²SCAN gave: 2.43 eV, direct, at Γ.", "The potential's strength c, which follows from the cell's mean of |∇ρ|/ρ, is 1.19. Becke and Johnson's own potential has c = 1.", "Band gap in r²SCAN itself, by our DFT code in the ground state: 2.00 eV, direct, at Γ."]}, "run_times": {"this_calculation": ["VASP, mBJ ground state and band-edge search (8 atoms, 75 k-points): 73 s on 16 vCPUs (AMD EPYC)."]}}